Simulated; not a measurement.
{"material": "amorphous Ge₃₃Te₄₅Se₂₂", "nominal_atomic_percent": {"Ge": 33.0, "Se": 22.0, "Te": 45.0}, "how_its_cells_were_made": "A learned potential (a NEP) cooled 6 melts of about 100 atoms (starting temperature 1200 K) at 0.7 K/ps, under 0.3 GPa, and another, PET-MAD, annealed them. VASP, in r²SCAN+rVV10 without spin, then relaxed each glass's atoms and volume at 0 K. The melts were cooled under a load, which was chosen to bring six trial glasses near their measured densities. So fast a quench leaves more disorder than a real glass has, and the composition may really crystallise or unmix.", "cell": "Number 6 of 6. One cell's values scatter about the glass's.", "atoms_in_the_cell": {"Ge": 33, "Se": 22, "Te": 45}, "structure": {"method": "A learned potential's quench, last relaxed in r²SCAN+rVV10 by our DFT code.", "cubic_cell_side_angstrom": 14.757, "positions_angstrom": {"Ge": [[4.58, 10.13, 11.98], [11.72, 12.66, 4.91], [4.45, 13.35, 5.04], [14.57, 8.36, 2.89], [1.39, 10.65, 0.67], [5.0, 5.57, 7.46], [10.18, 13.57, 1.66], [14.1, 10.7, 7.3], [10.23, 2.68, 9.19], [4.1, 2.36, 3.43], [12.22, 9.0, 10.89], [4.45, 2.84, 12.82], [0.22, 1.74, 1.84], [11.41, 2.66, 1.13], [3.8, 1.28, 14.68], [13.04, 8.45, 14.31], [7.01, 9.93, 12.68], [2.54, 4.88, 10.3], [13.09, 0.97, 11.14], [5.01, 11.54, 8.3], [2.25, 14.08, 14.27], [7.44, 10.8, 4.46], [2.11, 2.39, 10.1], [7.07, 3.53, 1.32], [9.86, 4.33, 3.24], [4.29, 12.61, 11.72], [12.87, 12.83, 9.86], [2.66, 8.6, 0.21], [8.38, 6.2, 5.13], [5.44, 6.99, 2.47], [3.47, 1.36, 6.55], [8.04, 13.37, 12.93], [11.74, 10.06, 7.48]], "Se": [[4.96, 8.73, 0.85], [12.3, 13.36, 2.71], [8.06, 11.49, 11.28], [4.91, 4.85, 1.53], [4.68, 5.74, 9.95], [11.01, 2.23, 3.4], [3.27, 12.06, 0.32], [10.93, 11.86, 8.84], [5.54, 13.71, 13.44], [10.74, 6.09, 4.73], [13.2, 0.22, 8.88], [2.78, 0.21, 4.35], [12.48, 8.08, 1.84], [13.67, 3.39, 0.74], [8.52, 13.6, 3.48], [10.27, 4.74, 0.86], [2.79, 8.6, 12.57], [2.41, 2.74, 1.43], [5.15, 13.43, 9.68], [4.32, 1.69, 10.76], [12.36, 13.58, 12.05], [14.03, 7.63, 5.11]], "Te": [[10.78, 8.04, 13.03], [3.89, 7.34, 4.49], [3.13, 3.89, 6.26], [5.65, 9.02, 5.85], [13.46, 6.49, 10.98], [5.81, 1.02, 1.59], [5.3, 11.87, 3.18], [6.6, 3.42, 7.73], [14.61, 1.72, 4.39], [7.7, 3.68, 4.78], [11.45, 2.99, 11.45], [4.57, 9.28, 9.5], [5.89, 0.25, 6.44], [0.18, 11.19, 9.69], [1.54, 6.7, 1.65], [7.33, 11.76, 7.04], [14.62, 6.48, 13.57], [1.03, 6.84, 9.49], [7.55, 7.48, 7.28], [2.96, 11.96, 6.7], [13.78, 4.26, 7.28], [6.31, 6.3, 13.76], [10.3, 0.7, 14.56], [10.26, 11.24, 0.46], [14.74, 14.18, 0.74], [14.15, 10.78, 13.76], [9.82, 14.33, 5.56], [2.71, 4.76, 12.96], [9.17, 0.33, 9.06], [11.1, 7.85, 8.64], [11.4, 2.83, 6.87], [14.01, 13.01, 6.07], [7.01, 3.65, 13.21], [1.83, 13.49, 11.81], [7.66, 10.41, 0.46], [7.72, 7.57, 11.67], [14.2, 4.48, 4.6], [8.47, 4.63, 9.37], [1.75, 0.51, 8.28], [1.07, 9.02, 6.31], [10.9, 10.2, 5.02], [7.62, 0.71, 11.25], [7.95, 7.44, 2.86], [0.42, 2.26, 12.16], [0.79, 10.73, 3.16]]}}, "density": {"method": "The volume that VASP's r²SCAN+rVV10 gave after the learned potential's quench.", "known_error": "It was about 4% under the measured density in 32 chalcogenide glasses and films.", "g_per_cm3": 5.1}, "thermal_conductivity": {"method": "Calculated by the harmonic theory of Allen and Feldman, in r²SCAN+rVV10 without spin, by our plane-wave PAW DFT code. That relaxed the cell's atoms again at its volume, to 0.003 eV/Å, and found its force constants by perturbation theory, at 300 eV and Γ. They were interpolated to 4×4×4 wavevectors, with the long-ranged forces of the Born charges. A mode's diffusivity sums its couplings to the others by the heat flux, and we gave that sum's delta function a Gaussian's standard deviation of 0.32 meV, which is four spacings of the lower half of the modes. The modes have Bose–Einstein statistics, and the structure is frozen at every temperature. Anharmonicity, the long free paths of sound waves, any electrons' heat and a film's interfaces are left out.", "known_error": "It usually reads low, and it failed its check on changes. For about 35 chalcogenide glasses and films at room temperature, it gave a median of about 0.75 of the measured value, and 0.6 to 1.15 for eight in ten. Most bulk selenides read about 0.7, as did Ge₂Sb₂Te₅, the best-measured film, while one laboratory's films and two Te-rich glasses mostly read high. It followed the changes among bulk Ge–Ga–Se glasses, but among like tellurides it did worse than assuming none. Other temperatures are unchecked, and many such glasses soften or crystallise below 600 K.", "at_300_k_w_per_m_k": 0.127, "along_x_y_and_z_at_300_k_w_per_m_k": [0.116, 0.13, 0.134], "by_temperature_w_per_m_k": {"100 K": 0.118, "150 K": 0.123, "200 K": 0.125, "250 K": 0.126, "300 K": 0.127, "400 K": 0.127, "500 K": 0.127, "600 K": 0.128}}, "dielectric_response": {"method": "Perturbation theory in r²SCAN+rVV10 by our DFT code, on one shifted k-point, with the ions' part from the harmonic modes at Γ. One soft mode can dominate that part in a cell.", "known_error": "These weren't checked against measurements, and defect levels in a quenched cell's gap can inflate them. In 99 chalcogenide cells the electronic constant was a median 6% above that of a method in VASP, and the static one 9%. In this cell, the program warned that the k-points may be too few for this response.", "electronic_dielectric_constant": 11.8, "static_dielectric_constant": 19.5, "mean_born_charges_e": {"Ge": 2.09, "Se": -1.64, "Te": -0.73}}, "run_times": ["r²SCAN+rVV10 relaxation, perturbation theory with a field and Allen–Feldman sums in our DFT code (100 atoms): 1,135 s on 16 vCPUs (AMD EPYC)."]}